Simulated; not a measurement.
{"formula": "Bi2SbTe3", "space_group": "P-3m1", "property": "relaxed structure and formation energy", "method": {"name": "r²SCAN+rVV10", "program": "dft", "known_error": "On layered crystals in our tests, it missed measured formation enthalpies by 0.08 eV per atom and volumes by 1.9% on average. Its competing phases and elements may have used any of our builds. Put on one zero, their energies agreed within 0.13 meV per atom in nine of ten, but about one magnetic run in fifty ended in another state."}, "notes": ["The values with spin–orbit coupling rest on a further run, with no atom moved. All the others leave it out. In our tests on four compounds of Pb, formation energies lay 0.12 eV per atom below measured enthalpies on average without the coupling, and 0.03 below with it.", "The hull is built from a list of measured and predicted phases of these elements, in the same method. Most of those were relaxed by a learned potential and then loosely by DFT, which in a few left the potential's cell as it was.", "Without spin–orbit coupling, which lowers free atoms of Tl, Pb, Bi and Po, the cohesive energy is too high.", "A label such as Bi1 counts that element's sites, in the structure's order.", "The formation energy is relative to rhombohedral Bi, rhombohedral Sb and trigonal Te."], "caution": "Some of these results are doubtful; see the notes after them.", "structure": {"cell": {"a": 4.379, "c": 24.576}, "sites": [["Bi", "2d", "1/3", "2/3", 0.0341], ["Bi", "2d", "1/3", "2/3", 0.7869], ["Sb", "2c", 0, 0, 0.3745], ["Te", "2c", 0, 0, 0.142], ["Te", "2d", "1/3", "2/3", 0.2955], ["Te", "2d", "1/3", "2/3", 0.5587]], "relaxed_in": "r²SCAN+rVV10", "before_relaxation": {"source": "a calculated one from the Open Quantum Materials Database", "space_group": "P-3m1", "cell": {"a": 4.433, "c": 24.327}, "sites": [["Bi", "2d", "1/3", "2/3", 0.0351], ["Bi", "2d", "1/3", "2/3", 0.7914], ["Sb", "2c", 0, 0, 0.3732], ["Te", "2c", 0, 0, 0.1359], ["Te", "2d", "1/3", "2/3", 0.2929], ["Te", "2d", "1/3", "2/3", 0.5594]]}}, "values": {"formation_energy_eV_per_atom": -0.165, "energy_above_hull_meV_per_atom": 58, "cohesive_energy_eV_per_atom": 2.73, "band_gap_eV": 0.0, "states_at_fermi_level_per_eV_per_atom": 0.03, "unenhanced_sommerfeld_coefficient_mJ_per_K2_per_mol_of_atoms": 0.06, "density_g_per_cm3": 7.51, "volume_Å3_per_atom": 34.01, "magnetic_order": "none", "formation_energy_with_spin_orbit_eV_per_atom": -0.136, "band_gap_with_spin_orbit_eV": 0.0, "states_at_fermi_level_with_spin_orbit_per_eV_per_atom": 0.05, "dimensions_of_bonding": 2, "is_polar": false, "nearest_neighbours_Å": {"Sb–Te": 3.01, "Bi–Bi": 3.03, "Bi–Te": 3.07}, "neighbours": {"Bi1": "3 Bi at 3.03 Å and 3 Te at 3.66 Å", "Bi2": "6 Te (3 at 3.07 and 3 at 3.24 Å) [BiTe₆ octahedron, angles 85 to 92°]", "Sb": "6 Te (3 at 3.01 and 3 at 3.19 Å) [SbTe₆ octahedron, angles 87 to 93°]", "Te1": "6 Bi (3 at 3.07 and 3 at 3.66 Å)", "Te2": "3 Sb at 3.19 Å and 3 Bi at 3.24 Å", "Te3": "3 Sb at 3.01 Å"}, "lowest_mixture_of_other_formulas": [{"formula": "Bi2Te3", "space_group": "R-3m", "share_of_atoms": 0.833, "formation_energy_eV_per_atom": -0.268, "structure_is_from": "the Materials Project"}, {"formula": "Sb", "share_of_atoms": 0.167}], "energy_above_that_mixture_meV_per_atom": 58}, "notes_on_the_results": {"notes": ["DFT reaches this structure both by itself and after a learned potential has taken the relaxation's first steps. No distortion of lower symmetry was looked for, except any that an order of spins or orbitals brings, so the crystal may be unstable against one.", "The states at the Fermi level are averaged over about 0.1 eV. Its bands overlap so little that this average may be what gives it most of them, so they and the Sommerfeld coefficient are only rough.", "Through its 3 Te, Bi1 shares edges with 3 Bi, and corners with 9 Bi (Bi–Te–Bi 73 to 168°). Through its 6 Te, Bi2 shares edges with 9 Bi and 3 Sb, and corners with 3 Bi (Bi–Te–Bi 168°) and 3 Sb. Through its 6 Te, Sb shares edges with 3 Bi and 6 Sb, and corners with 3 Bi.", "The strongest bonds, judged by their lengths, form layers, and the shortest contact between those is Bi–Te at 3.66 Å.", "Another structure of this formula, one from OQMD in space group P-3m1 too but with its atoms arranged differently, lies 51 meV per atom below the crystal. That structure has a formation energy of −0.216 eV per atom and 33.9 Å³ per atom, and is listed with 12 atoms in its primitive cell. On its own mesh of k-points, that structure's gap is 0.2 eV in r²SCAN+rVV10 (a full calculation, which looks between those k-points, may find it up to 1 eV narrower, or closed).", "No moments survive from a start with parallel spins.", "Any gap is under 0.05 eV, as the valence and conduction bands touch or nearly do.", "With spin–orbit coupling any gap is at most 0.04 eV.", "Its bands, in r²SCAN+rVV10, touch or overlap only slightly, and that functional can close a real gap."]}, "run_times": {"relaxation_and_ground_state": ["The learned potential PET-MAD, first guess at the structure, which DFT may not use (12 atoms): 14 s on 4 vCPUs (AMD EPYC).", "r²SCAN+rVV10 single point, 4 runs (12 atoms): from 8 s (36 k-points, light settings) to 17 s (27 k-points, spin-polarised) on 4 vCPUs (AMD EPYC), summing to 54 s.", "r²SCAN+rVV10 relaxation, 2 runs (12 atoms): 17 s (144 k-points, 5 steps) and 18 s (98 k-points, 9 steps) on 16 vCPUs (AMD EPYC).", "r²SCAN+rVV10 relaxation (12 atoms, 25 k-points, 6 steps): 15 s on 4 vCPUs (AMD EPYC).", "r²SCAN+rVV10 single point with band energies, 5 runs (12 atoms, 98 k-points): from 7 s (bands at 16 k-points) to 21 s (bands at 234 k-points) on 16 vCPUs (AMD EPYC), summing to 62 s.", "r²SCAN+rVV10 single point with density of states (12 atoms, 98 k-points, 784-point k-mesh for the density of states): 27 s on 16 vCPUs (Intel Xeon).", "r²SCAN+rVV10+SOC single point with density of states (12 atoms, 98 k-points, 784-point k-mesh for the density of states): 4.0 min on 16 vCPUs (AMD EPYC).", "r²SCAN+rVV10+SOC single point with band energies (12 atoms, 98 k-points, bands at 10 k-points): 20 s on 16 vCPUs (AMD EPYC).", "Together these used 1.8 vCPU-hours."]}}